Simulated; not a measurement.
{"material": "amorphous In₈₈Zn₁₂ oxide", "nominal_atomic_percent": {"In": 36.07, "O": 59.02, "Zn": 4.92}, "how_its_cells_were_made": "The learned potential PET-MAD-S 1.6 cooled 6 melts of about 100 atoms (starting temperature 3100 to 3400 K) at 69 to 630 K/ps, with its pressure corrected to DFT's, to 45% of their starting temperature, and then to 300 K in a few ps. VASP, in r²SCAN+rVV10 without spin, then relaxed each glass's atoms and volume at 0 K. Springs kept the hot anions from pairing. So fast a quench leaves more disorder than a real glass has, and the composition may really crystallise or unmix.", "cell": "Number 3 of 6. One cell's values scatter about the glass's.", "atoms_in_the_cell": {"In": 36, "O": 59, "Zn": 5}, "structure": {"method": "A learned potential's quench, last relaxed in r²SCAN+rVV10 by our DFT code.", "cubic_cell_side_angstrom": 10.95, "positions_angstrom": {"In": [[0.86, 1.89, 1.98], [2.19, 8.8, 1.85], [4.43, 6.49, 1.43], [10.68, 9.1, 7.67], [3.43, 2.27, 4.69], [9.63, 8.66, 1.08], [9.61, 0.74, 10.28], [6.79, 0.21, 8.56], [8.85, 0.53, 5.88], [1.38, 10.84, 4.82], [0.95, 3.77, 10.26], [1.63, 10.36, 10.1], [8.23, 0.28, 2.12], [3.75, 8.87, 4.54], [4.78, 0.12, 1.01], [1.89, 5.86, 4.07], [7.33, 8.08, 7.11], [5.19, 6.01, 8.53], [2.18, 6.8, 9.89], [0.15, 2.96, 5.16], [6.37, 3.17, 10.6], [3.8, 3.54, 1.74], [10.25, 5.93, 6.62], [6.88, 3.04, 3.26], [9.17, 3.39, 0.99], [10.37, 8.27, 4.4], [5.89, 8.5, 10.21], [5.71, 2.91, 6.89], [6.62, 8.43, 3.04], [5.66, 0.29, 4.21], [8.09, 5.49, 4.5], [4.07, 10.74, 7.39], [4.98, 5.63, 4.98], [8.88, 2.93, 8.13], [3.4, 2.26, 9.6], [9.02, 6.19, 9.65]], "O": [[7.75, 1.05, 4.11], [0.04, 1.32, 3.85], [10.23, 1.9, 6.83], [1.66, 1.49, 0.09], [1.84, 3.16, 8.41], [5.95, 6.52, 6.64], [0.33, 5.78, 10.01], [1.57, 8.54, 8.83], [7.37, 2.19, 1.4], [5.86, 9.24, 4.86], [3.41, 10.94, 3.76], [5.56, 4.65, 1.16], [4.98, 2.23, 3.2], [4.33, 7.05, 10.27], [6.45, 7.53, 1.12], [8.21, 10.04, 7.33], [7.79, 1.73, 9.62], [10.13, 2.76, 9.87], [2.13, 6.82, 1.09], [6.55, 4.05, 5.08], [9.57, 4.35, 5.33], [5.61, 4.01, 8.76], [4.65, 2.06, 0.35], [7.97, 4.6, 10.7], [3.27, 9.86, 0.4], [3.27, 6.94, 5.25], [4.16, 8.25, 2.59], [3.7, 5.28, 3.13], [2.56, 0.52, 8.61], [9.41, 7.58, 8.12], [5.03, 1.46, 8.44], [1.83, 1.65, 5.89], [2.25, 2.98, 3.1], [6.0, 10.48, 10.42], [8.77, 7.24, 5.46], [6.43, 6.45, 3.63], [8.54, 10.15, 0.24], [2.95, 4.12, 10.8], [7.0, 7.11, 9.13], [1.21, 4.73, 5.72], [9.89, 1.34, 1.35], [4.84, 1.15, 5.88], [7.49, 1.81, 6.97], [0.52, 9.48, 0.75], [0.12, 6.55, 3.26], [2.73, 9.59, 6.25], [10.47, 10.07, 5.71], [4.02, 3.92, 6.0], [1.32, 9.05, 3.72], [0.19, 3.95, 1.37], [3.05, 6.13, 8.04], [5.58, 9.37, 7.99], [8.27, 4.53, 2.62], [0.54, 7.55, 6.24], [8.81, 9.12, 2.99], [10.85, 10.86, 8.85], [9.11, 4.92, 8.0], [6.24, 10.45, 2.34], [9.33, 6.69, 0.77]], "Zn": [[2.52, 4.47, 7.16], [0.23, 5.96, 1.34], [2.38, 7.7, 6.97], [7.36, 5.78, 1.32], [1.0, 1.44, 7.75]]}}, "density": {"method": "The volume that VASP's r²SCAN+rVV10 gave after the learned potential's quench.", "known_error": "It was 4% from the measured density (root mean square) in 45 oxide glasses and dense films.", "g_per_cm3": 6.83}, "thermal_conductivity": {"method": "Calculated by the harmonic theory of Allen and Feldman, in r²SCAN+rVV10 without spin, by our plane-wave PAW DFT code. That relaxed the cell's atoms again at its volume, to 0.003 eV/Å, and found its force constants by perturbation theory, at 500 eV and Γ. They were interpolated to 4×4×4 wavevectors, with the long-ranged forces of the Born charges. A mode's diffusivity sums its couplings to the others by the heat flux, and we gave that sum's delta function a Gaussian's standard deviation of 0.99 meV, which is four spacings of the lower half of the modes. The modes have Bose–Einstein statistics, and the structure is frozen at every temperature. Anharmonicity, the long free paths of sound waves, any electrons' heat and a film's interfaces are left out.", "known_error": "It usually reads low, and it failed its check on films. For about 55 bulk oxide glasses at room temperature, it gave a median 0.8 of the measured value, and 0.65 to 1.1 for eight in ten. About a quarter of those were measured as diffusivities, which we multiplied by our own heat capacities. For 19 oxide and nitride films the median was 0.8 too, but that range was 0.5 to 1.6, and it predicted the changes between one laboratory's films no better than assuming none. In–Zn and In–Ga–Zn oxides read 0.45 to 0.75, and no oxide of Hf or Zr could be checked. Other temperatures are nearly unchecked, and the cold values can be much lower still, as Si₃N₄'s was at 100 K.", "at_300_k_w_per_m_k": 0.819, "along_x_y_and_z_at_300_k_w_per_m_k": [0.818, 0.821, 0.819], "by_temperature_w_per_m_k": {"100 K": 0.457, "150 K": 0.604, "200 K": 0.705, "250 K": 0.773, "300 K": 0.819, "400 K": 0.873, "500 K": 0.902, "600 K": 0.919}}, "dielectric_response": {"method": "Perturbation theory in r²SCAN+rVV10 by our DFT code, on a shifted 2×2×2 mesh, with the ions' part from the harmonic modes at Γ. One soft mode can dominate that part in a cell.", "known_error": "These weren't themselves checked against measurements. In 356 oxide cells both constants were a median 2% above those of a method in VASP, whose static constant erred by about 25% against measured oxides. That one was 1.6 to 1.8 times too high for five of nine films with much La or Zr, and only 0.4 to 0.6 of the four highest measured constants, those of Nb₂O₅, SrTa₂O₆, LaLuO₃ and a bismuth borate.", "electronic_dielectric_constant": 4.59, "static_dielectric_constant": 16.7, "mean_born_charges_e": {"In": 3.24, "O": -2.17, "Zn": 2.25}}, "notes_on_the_results": {"remarks": ["2 of the 6 melts showed Bragg peaks at first, and ended amorphous only when cooled again, faster."]}, "run_times": ["r²SCAN+rVV10 relaxation, perturbation theory with a field and Allen–Feldman sums in our DFT code (100 atoms): 828 s on 16 vCPUs (AMD EPYC)."]}